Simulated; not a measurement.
{"formula": "Sc2AuGa2", "space_group": "P4/mbm", "property": "plasma frequency and Fermi velocity", "method": {"name": "r²SCAN", "program": "The DFT code and BoltzTraP2 26.3.1", "known_error": "In our tests on 28 metals, its plasma frequencies missed the measured ones by 13% in the median and were mostly too high, most of all in the magnets Fe and FeSn, at 1.7 and 2.6 times the measured."}, "notes": ["BoltzTraP2 interpolated the bands from 288 irreducible k-points. The sums over the Fermi surface are at 300 K, without spin–orbit coupling. The plasma frequency is Drude's, unscreened. All electrons are taken to have one mean free path λ, which isn't calculated. Correlations that make electrons heavier are left out."], "values": {"plasma_frequency_eV": 3.21, "rms_fermi_velocity_1e5_m_per_s": 3.83, "resistivity_times_mean_free_path_1e-16_ohm_m2": 19.2, "lowest_plasma_frequency_eV": 2.93, "highest_plasma_frequency_eV": 3.7, "resistivity_times_mean_free_path_along_best_axis_1e-16_ohm_m2": 14.0, "resistivity_times_mean_free_path_along_worst_axis_1e-16_ohm_m2": 23.6}, "structure": {"cell": {"a": 6.65, "c": 4.182}, "sites": [["Sc", "4g", 0.169, 0.669, 0], ["Au", "2b", 0, 0, 0.5], ["Ga", "4h", 0.3672, 0.8672, 0.5]], "relaxed_in": "r²SCAN", "starting_structure": "a calculated one from the Open Quantum Materials Database"}, "ground_state": {"method": "r²SCAN", "program": "dft", "energy_above_hull_meV_per_atom": 2, "magnetic_order": "none"}, "notes_on_the_results": {"notes": ["The plasma frequency is 2.93 eV in the ab plane and 3.70 along c, with a root mean square of 3.21. On their own k-mesh, these sums have 0.50 states per eV and atom at the Fermi level.", "The resistivity times λ is 23.6 × 10⁻¹⁶ Ω m² in the ab plane and 14.0 along c, with a harmonic mean of 19.2."]}, "run_times": {"this_property": ["r²SCAN single point with band energies (10 atoms, 250 k-points, bands at 54 k-points): 20 s on 4 vCPUs (AMD EPYC).", "r²SCAN single point with band energies, 4 runs (10 atoms, 250 k-points): from 9 s (bands at 120 k-points) to 16 s (bands at 320 k-points) on 16 vCPUs (AMD EPYC), summing to 51 s.", "BoltzTraP2, band interpolation and Boltzmann transport, 3 runs (10 atoms, 7 bands): from 3 s (54 irreducible k-points) to 4 s (288 irreducible k-points) on 4 vCPUs (AMD EPYC), summing to 10 s.", "Together these used 16 vCPU-minutes."]}}